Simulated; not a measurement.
{"formula": "Zn3In", "space_group": "Cmcm", "property": "plasma frequency and Fermi velocity", "method": {"name": "r²SCAN", "program": "The DFT code and BoltzTraP2 26.3.1", "known_error": "In our tests on 28 metals, its plasma frequencies missed the measured ones by 13% in the median and were mostly too high, most of all in the magnets Fe and FeSn, at 1.7 and 2.6 times the measured."}, "notes": ["BoltzTraP2 interpolated the bands from 1692 irreducible k-points. The sums over the Fermi surface are at 300 K, without spin–orbit coupling. The plasma frequency is Drude's, unscreened. All electrons are taken to have one mean free path λ, which isn't calculated. Correlations that make electrons heavier are left out."], "caution": "The crystal's structure or ground state is in some doubt; see the notes after the results.", "structure": {"cell": {"a": 5.252, "b": 12.669, "c": 4.238}, "sites": [["Zn", "4c", 0, 0.1169, 0.25], ["Zn", "8g", 0.2404, 0.4289, 0.25], ["In", "4c", 0, 0.7037, 0.25]], "relaxed_in": "r²SCAN", "starting_structure": "a calculated one from the Alexandria database"}, "values": {"plasma_frequency_eV": 8.3, "rms_fermi_velocity_1e5_m_per_s": 13.7, "resistivity_times_mean_free_path_1e-16_ohm_m2": 10.2, "lowest_plasma_frequency_eV": 7.08, "highest_plasma_frequency_eV": 8.97, "resistivity_times_mean_free_path_along_best_axis_1e-16_ohm_m2": 8.74, "resistivity_times_mean_free_path_along_worst_axis_1e-16_ohm_m2": 13.8}, "ground_state": {"method": "r²SCAN", "program": "dft", "energy_above_hull_meV_per_atom": 75, "magnetic_order": "none"}, "notes_on_the_results": {"notes": ["The plasma frequency is 8.97 eV along b, 8.73 along c and 7.08 along a, with a root mean square of 8.30. On their own k-mesh, these sums have 0.25 states per eV and atom at the Fermi level.", "The resistivity times λ is 8.74 × 10⁻¹⁶ Ω m² along b, 9.40 along c and 13.8 along a, with a harmonic mean of 10.2.", "The remaining notes are on the crystal's structure and ground state.", "Started from a learned potential's guess instead, DFT relaxes the crystal into another form, with space group Cmcm and 18.65 Å³ per atom, which is 8 meV per atom lower, and which the energy above the hull doesn't count.", "Learned potentials relaxed some other structures of this formula and put them higher, and DFT didn't calculate them, so one may still be lower."]}, "run_times": {"this_property": ["r²SCAN single point with band energies (8 atoms, 336 k-points, bands at 100 k-points): 18 s on 4 vCPUs (AMD EPYC).", "r²SCAN single point with band energies, 7 runs (8 atoms, 336 k-points): from 7 s (bands at 257 k-points) to 14 s (bands at 846 k-points) on 16 vCPUs (AMD EPYC), summing to 70 s.", "BoltzTraP2, band interpolation and Boltzmann transport, 4 runs (8 atoms, 9 bands): from 14 s (660 irreducible k-points) to 23 s (1,692 irreducible k-points) on 4 vCPUs (AMD EPYC), summing to 69 s.", "Together these used 24 vCPU-minutes."]}}